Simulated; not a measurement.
{"formula": "Y4Ru7Ge6", "space_group": "Im-3m", "property": "plasma frequency and Fermi velocity", "method": {"name": "r²SCAN", "program": "The DFT code and BoltzTraP2 26.3.1", "known_error": "In our tests on 28 metals, its plasma frequencies missed the measured ones by 13% in the median and were mostly too high, most of all in the magnets Fe and FeSn, at 1.7 and 2.6 times the measured."}, "notes": ["BoltzTraP2 interpolated the bands from 195 irreducible k-points. The sums over the Fermi surface are at 300 K, without spin–orbit coupling. The plasma frequency is Drude's, unscreened. All electrons are taken to have one mean free path λ, which isn't calculated. Correlations that make electrons heavier are left out."], "structure": {"cell": {"a": 8.333}, "sites": [["Y", "8c", 0.25, 0.25, 0.25], ["Ru", "2a", 0, 0, 0], ["Ru", "12d", 0.25, 0, 0.5], ["Ge", "12e", 0.3181, 0, 0]], "relaxed_in": "r²SCAN", "starting_structure": "a calculated one from the Alexandria database"}, "values": {"plasma_frequency_eV": 2.34, "rms_fermi_velocity_1e5_m_per_s": 2.44, "resistivity_times_mean_free_path_1e-16_ohm_m2": 24.8}, "ground_state": {"method": "r²SCAN", "program": "dft", "energy_above_hull_meV_per_atom": 51, "magnetic_order": "none"}, "notes_on_the_results": {"notes": ["On their own k-mesh, these sums have 0.60 states per eV and atom at the Fermi level."]}, "run_times": {"this_property": ["r²SCAN single point with band energies (17 atoms, 6×6×6 k-mesh, bands at 20 k-points): 24 s on 4 vCPUs (Intel Xeon).", "r²SCAN single point with band energies, 6 runs (17 atoms, 6×6×6 k-mesh): from 7 s (bands at 84 k-points) to 76 s (bands at 320 k-points) on 16 vCPUs, summing to 3.3 min.", "BoltzTraP2, band interpolation and Boltzmann transport, 4 runs (17 atoms, 12 bands): from 4 s (20 irreducible k-points) to 4 s (195 irreducible k-points) on 4 vCPUs (Intel Xeon), summing to 16 s.", "Together these used 56 vCPU-minutes."]}}